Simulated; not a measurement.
{"material": "amorphous Ge₄₂Te₅₈", "family": "infrared chalcogenide glasses", "design": {"base": "Ge", "second": "Te", "second_percent": 58, "third": null, "third_percent": 0, "fourth": null, "fourth_percent": 0}, "nominal_atomic_percent": {"Ge": 42.0, "Te": 58.0}, "method": "One cell of this glass, which learned potentials quenched from the melt and DFT then relaxed. One cell's values scatter about the glass's. The melts were cooled under a load, which was chosen to bring six trial glasses near their measured densities. So fast a quench leaves more disorder than a real glass has, and the composition may really crystallise or unmix. VASP then calculated the cells in r²SCAN+rVV10 at one k-point, without spin. A cell counts as relaxed if no force is over 0.15 eV/Å. A learned potential proposes how the ions follow a strain or a field, and directions in which it slides are pinned. That can leave one cell's modulus a fifth too high. The moduli are Voigt's averages, an upper bound. Neighbours are counted within 0.4 Å of the sum of their covalent radii but not across four-membered rings, and their means are over the atoms. The mean bond length averages each kind of bond's median. The formation energy is from the elements' crystals and molecules, whose runs had their own cutoff and k-meshes, with no correction. The electrons' responses are plain r²SCAN's. The spectrum is of independent electrons on a finer mesh, with the empty bands raised by HSE06's shift. Tauc's line is fitted where α is 100,000 to 400,000 per cm. The index is at 1550 nm, from that spectrum alone. The index leaves out the defects' absorption, below the Tauc gap or under 0.25 eV in r²SCAN. A nearly gapless cell's index can be a fifth from the others'.", "check_against_measurements": {"summary": "Against measurements on chalcogenide films and glasses, this method's mean error, and its root-mean-square error in a change, were: density 3% low and 4% (32 cases, and 1 with no value); Young's modulus 14% low and 20% (32 cases); index 7% high and 11% (18 cases); dielectric constant κ 4% high and 24% (8 cases, and 2 with no value); Tauc gap 22% low and 29% (27 cases). Over amorphous materials of all sorts, they were 1% high and 2% for 50 bond lengths, and 1% high and 13% for 53 coordination numbers. Between like materials the Tauc gap did no better than predicting no change. There were too few cases to judge dielectric constant κ. No formation energy or thermal conductivity was compared.", "properties": {"density": {"bar": "met", "least_change_taken_as_resolved": "10%"}, "Young's modulus": {"bar": "missed, with an error in a change of 20%, against a bar of 13% and 44% for predicting no change", "least_change_taken_as_resolved": "22%"}, "refractive index": {"bar": "missed, with an error in a change of 11%, against a bar of 3.5% and 22% for predicting no change", "least_change_taken_as_resolved": "13%"}, "mean bond length": {"bar": "missed, with an error in a change of 2.7% among films, against a bar of 2% and 22% for predicting no change", "least_change_taken_as_resolved": "4%"}, "mean coordination number": {"bar": "missed, with an error in a change of 13% (15% among films), against a bar of 10% and 69% for predicting no change", "least_change_taken_as_resolved": "17%"}}, "failed": {"Tauc gap, between like materials": "an error in a change of 29%, against a bar of 9% and 24% for predicting no change"}}, "atoms_in_the_cell": {"Ge": 42, "Te": 58}, "density_g_per_cm3": 5.732, "youngs_modulus_gpa": 32.902, "mean_coordination": 2.88, "mean_bond_length_angstrom": 2.744, "formation_energy_ev_per_atom": 0.045, "refractive_index": 4.939, "bulk_modulus_gpa": 23.399, "shear_modulus_gpa": 12.998, "hse06_gap_between_levels_at_gamma_ev": 0.342, "failures": ["It gave no response to a field. Its gap in r²SCAN is under 0.25 eV, which is too narrow for a finite field."], "structure_from_the_learned_potential": {"cubic_cell_side_angstrom": 14.4, "positions_angstrom": {"Ge": [[10.556, 10.805, 10.114], [8.523, 12.704, 1.841], [1.933, 2.972, 8.939], [2.687, 2.708, 12.236], [11.586, 5.712, 6.885], [1.071, 6.942, 8.765], [1.09, 12.366, 14.315], [6.842, 10.059, 8.447], [6.695, 4.501, 0.84], [13.304, 8.103, 2.049], [2.951, 2.128, 5.537], [7.13, 1.532, 4.982], [2.5, 10.207, 8.515], [10.95, 14.272, 4.218], [14.314, 9.242, 5.455], [13.198, 10.06, 7.48], [0.175, 5.372, 12.965], [9.852, 0.318, 10.849], [8.21, 3.912, 11.257], [11.217, 8.871, 4.707], [9.554, 6.255, 2.67], [10.979, 5.116, 13.939], [8.778, 7.622, 11.267], [3.016, 13.256, 1.3], [5.534, 3.353, 8.338], [0.014, 0.742, 3.239], [4.968, 11.814, 0.562], [12.432, 3.378, 10.247], [5.077, 5.539, 4.662], [2.53, 2.945, 1.951], [8.781, 1.828, 14.333], [7.861, 11.262, 12.543], [4.046, 11.052, 11.574], [11.897, 11.829, 13.934], [5.859, 12.548, 4.982], [6.033, 9.074, 4.938], [13.568, 2.133, 6.457], [7.729, 6.234, 8.113], [9.714, 2.648, 7.689], [5.86, 8.282, 14.155], [0.043, 10.662, 11.099], [2.911, 5.394, 1.343]], "Te": [[7.778, 1.687, 9.765], [12.984, 8.071, 9.103], [4.08, 10.766, 4.277], [14.202, 3.065, 14.121], [7.803, 10.89, 5.777], [4.052, 1.634, 10.246], [10.612, 11.956, 3.126], [0.462, 11.812, 8.404], [2.377, 13.8, 3.765], [11.78, 1.068, 8.948], [10.228, 4.965, 9.247], [0.239, 1.691, 11.737], [13.498, 13.916, 0.47], [13.949, 4.343, 8.193], [2.415, 8.664, 10.57], [12.172, 5.111, 1.817], [11.102, 11.481, 7.332], [2.924, 6.815, 3.496], [10.75, 2.69, 12.844], [13.34, 6.942, 4.679], [6.552, 14.082, 2.886], [4.741, 5.77, 13.838], [8.425, 12.423, 9.994], [14.104, 10.127, 14.016], [6.409, 9.062, 11.501], [3.564, 9.695, 14.326], [7.462, 4.124, 6.324], [6.685, 7.268, 3.088], [9.342, 13.703, 13.96], [3.52, 1.137, 0.101], [1.174, 7.013, 0.283], [1.482, 0.767, 7.488], [11.192, 3.466, 5.45], [1.782, 12.718, 11.794], [10.466, 8.743, 2.098], [2.007, 5.244, 11.141], [6.042, 5.38, 10.108], [6.582, 2.625, 13.255], [5.54, 7.838, 7.231], [2.216, 8.508, 6.509], [3.332, 4.475, 7.124], [9.165, 0.102, 6.113], [11.538, 1.646, 2.377], [5.413, 0.163, 6.618], [9.327, 8.566, 8.724], [14.37, 10.471, 3.225], [8.632, 6.243, 14.153], [8.93, 2.73, 2.395], [12.379, 6.549, 12.248], [13.233, 13.878, 5.353], [4.459, 11.836, 8.756], [9.486, 6.969, 5.494], [12.32, 12.553, 11.329], [4.942, 3.203, 3.21], [10.226, 9.479, 12.583], [7.233, 10.528, 1.297], [5.584, 13.071, 12.721], [0.609, 3.23, 4.378]]}}, "structure_relaxed_by_dft": {"cubic_cell_side_angstrom": 14.466, "positions_angstrom": {"Ge": [[10.721, 10.923, 10.237], [8.581, 12.698, 1.792], [2.007, 3.097, 8.989], [2.691, 2.889, 12.457], [11.686, 5.798, 6.953], [1.057, 7.066, 8.925], [1.076, 12.365, 14.406], [6.94, 10.113, 8.423], [6.671, 4.414, 0.928], [13.36, 8.235, 1.994], [2.924, 2.153, 5.615], [7.195, 1.458, 4.932], [2.539, 10.265, 8.569], [10.997, 14.338, 4.282], [14.429, 9.293, 5.437], [13.203, 10.115, 7.427], [0.17, 5.484, 13.017], [9.911, 0.283, 10.827], [8.258, 3.862, 11.285], [11.17, 8.806, 4.728], [9.482, 6.408, 2.446], [11.055, 5.105, 13.91], [8.72, 7.79, 11.376], [3.038, 13.183, 1.369], [5.626, 3.363, 8.33], [0.056, 0.628, 3.259], [5.043, 11.777, 0.655], [12.593, 3.44, 10.301], [5.131, 5.437, 4.663], [2.509, 2.891, 2.018], [8.818, 1.85, 14.419], [7.801, 11.307, 12.6], [4.021, 11.179, 11.62], [11.91, 11.938, 14.031], [5.935, 12.588, 4.933], [6.04, 9.101, 4.929], [13.542, 2.092, 6.589], [7.913, 6.259, 8.033], [9.809, 2.697, 7.691], [5.828, 8.248, 14.262], [0.008, 10.792, 11.093], [2.794, 5.366, 1.435]], "Te": [[7.854, 1.648, 9.743], [12.953, 8.116, 9.074], [4.043, 10.837, 4.403], [14.231, 3.195, 14.236], [7.875, 10.89, 5.696], [4.03, 1.841, 10.384], [10.664, 12.03, 3.17], [0.461, 11.854, 8.397], [2.432, 13.791, 3.817], [11.949, 1.147, 8.936], [10.312, 4.961, 9.283], [0.255, 1.791, 11.861], [13.562, 13.967, 0.578], [14.086, 4.447, 8.194], [2.389, 8.799, 10.716], [12.167, 5.17, 1.768], [11.168, 11.682, 7.473], [2.951, 6.772, 3.592], [10.847, 2.63, 12.876], [13.398, 7.013, 4.635], [6.587, 14.096, 2.747], [4.698, 5.728, 14.034], [8.487, 12.434, 10.077], [14.084, 10.162, 14.082], [6.338, 9.096, 11.565], [3.575, 9.693, 14.463], [7.456, 4.049, 6.268], [6.669, 7.261, 3.01], [9.372, 13.764, 13.975], [3.46, 0.99, 0.142], [1.18, 7.101, 0.332], [1.526, 0.845, 7.591], [11.365, 3.542, 5.461], [1.766, 12.807, 11.868], [10.49, 8.857, 2.059], [2.06, 5.312, 11.208], [6.216, 5.393, 10.071], [6.55, 2.619, 13.362], [5.62, 7.843, 7.245], [2.201, 8.49, 6.588], [3.443, 4.544, 7.131], [9.227, 0.11, 6.179], [11.53, 1.569, 2.37], [5.477, 0.069, 6.611], [9.321, 8.604, 8.828], [0.052, 10.502, 3.168], [8.67, 6.186, 14.088], [8.987, 2.868, 2.403], [12.426, 6.639, 12.267], [13.299, 13.885, 5.379], [4.45, 11.977, 8.891], [9.503, 6.803, 5.428], [12.403, 12.759, 11.455], [4.987, 3.168, 3.107], [10.191, 9.598, 12.728], [7.362, 10.45, 1.289], [5.543, 13.157, 12.868], [0.648, 3.174, 4.331]]}}, "run_times": ["melt and quench on a learned NEP in LAMMPS, and an anneal on PET-MAD-S 1.6, 6 runs (100 atoms): 656 to 902 s each on 4 vCPUs (Intel Xeon).", "r²SCAN+rVV10 relaxation in VASP, 6 runs (100 atoms): 395 to 958 s each on 16 vCPUs (AMD EPYC, Intel Xeon).", "r²SCAN response to a field in VASP (100 atoms): 2,610 s on 16 vCPUs (AMD EPYC).", "r²SCAN+rVV10 force constants in VASP (100 atoms): 658 s on 16 vCPUs (Intel Xeon).", "r²SCAN+rVV10 elastic constants in VASP, 6 runs (100 atoms): 773 to 1,177 s each on 16 vCPUs (AMD EPYC, Intel Xeon).", "HSE06 levels in VASP, 4 runs (100 atoms): 123 to 243 s each on 16 vCPUs (AMD EPYC, Intel Xeon).", "r²SCAN optical spectrum in VASP, 4 runs (100 atoms): 327 to 457 s each on 16 vCPUs (AMD EPYC, Intel Xeon).", "r²SCAN response to a field in VASP, with no result, 3 runs: 69 to 143 s each on 16 vCPUs (AMD EPYC, Intel Xeon)."]}